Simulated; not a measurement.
{"formula": "Mg6Rh5In", "space_group": "Immm", "property": "orbital make-up of the electronic states", "method": {"name": "r²SCAN, with Löwdin's projections of the states", "program": "our DFT code", "known_error": "In our tests on 61 crystals, our DFT code and VASP agreed within 0.05 eV on a centre and 1 point on a share nine times in ten, but another choice of orbitals often changes a share by 10 to 60% of itself, and typically moves a centre by 0.1 eV, or by 0.3 for an early metal's d and 0.7 for a metal's p."}, "notes": ["Our DFT code projects the states on free atoms' orbitals, made orthogonal by Löwdin's method, and our own script averages over energy, so counts and shares are approximate.", "A shell's centre is the mean energy of the middle 80% of its filled states, over all its element's atoms, and its marks are the means around their 10% and 90% points. Its count includes its share of the bonds, so a formally empty shell has one too.", "Energies are from the Fermi level, and states are counted down to −12 eV, or −17 for In 5s and In 5p. A shell may have gaps between its marks, so its centre is a mean and needn't be a level. Weight in a distant band can pull a mark far out, and the centre too.", "Densities of states are of both spins, and are converged to about 5%, except beside narrow peaks and in dips. Those at the Fermi level are averaged over about 0.1 eV, so beside a steep edge they take in its tail.", "The rest of the states lies in shells that aren't named, such as most elements' outer s, or in no orbital, as between the atoms. Most metals' empty p shells aren't projected on, so their neighbours' counts and shares take in part of that weight.", "These states are calculated without spin–orbit coupling, which would split In 5p."], "values": {"filled_shells": {"Rh 4d": {"electrons_per_atom": 8.9, "centre_eV": -1.95, "lower_mark_eV": -3.4, "upper_mark_eV": -0.9}, "In 5s": {"electrons_per_atom": 1.4, "centre_eV": -6.44, "lower_mark_eV": -8.0, "upper_mark_eV": -2.2}, "In 5p": {"electrons_per_atom": 2.9, "centre_eV": -3.14, "lower_mark_eV": -5.4, "upper_mark_eV": -0.6}}, "states_at_the_fermi_level_per_eV_per_atom": 0.24, "mean_states_per_eV_per_atom_in_ranges_from_the_fermi_level": {"−1.5 to 0 eV": 1.1, "−0.3 to 0 eV": 0.31, "0 to 0.3 eV": 0.21, "0 to 1.5 eV": 0.32}, "shares_at_the_fermi_level_percent": {"Rh 4d": 49, "In 5p": 12, "In 5s": 2, "the rest": 37}, "states_at_the_fermi_level_per_eV_per_atom_of_its_element": {"Rh 4d": 0.28, "In 5s": 0.065, "In 5p": 0.34}}, "structure": {"cell": {"a": 4.408, "b": 6.466, "c": 13.079}, "sites": [["Mg", "4g", 0, 0.2184, 0], ["Mg", "8l", 0, 0.2674, 0.3239], ["Rh", "2b", 0, 0.5, 0.5], ["Rh", "4i", 0, 0, 0.1699], ["Rh", "4j", 0.5, 0, 0.3491], ["In", "2c", 0.5, 0.5, 0]], "relaxed_in": "r²SCAN", "starting_structure": "a calculated one from the Alexandria database"}, "ground_state": {"method": "r²SCAN", "program": "our DFT code", "energy_above_hull_meV_per_atom": 6, "magnetic_order": "none"}, "notes_on_the_results": {"notes": ["Within 1.5 eV of the Fermi level the density of states, per eV and atom and averaged over about 0.1 eV, is highest (2.25) at −1.25 eV. It stays above half of that from −2.12 to −0.88 eV, which reaches beyond those 1.5 eV. Within 1.5 eV of the Fermi level it is lowest (0.20) at +0.35 eV."]}, "run_times": {"this_property": ["Our DFT code, r²SCAN single point with density of states (12 atoms, 9×9×9 k-mesh, 16×16×16 k-mesh for the density of states): 43 s on 16 vCPUs (AMD EPYC)."]}}